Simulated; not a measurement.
{"formula": "CsAlPo2", "space_group": "C2/c", "property": "Bader charges", "method": {"name": "r²SCAN+rVV10, with Bader's analysis of the density", "program": "our DFT code", "known_error": "In our tests on over 100 crystals, our DFT code's and VASP's mean charges of an element differed by 0.01 e in the median, and by about 0.3 e at most, in perchlorates, where our DFT code's match a calculation with all the electrons."}, "notes": ["A Bader charge is not an oxidation state: in a salt it's usually smaller, and in an alloy it also counts how the atoms share the space.", "Our own script averages the atoms' charges, and gives any maximum of the density on a bond between two like atoms of a non-metal or metalloid to those atoms.", "The values leave out spin–orbit coupling.", "The remaining notes are on the crystal's structure and ground state.", "Nearly all the compounds of Po from which the hull is built are copies of like elements' compounds, so a missing competing phase is likelier than usual.", "Without spin–orbit coupling, the gap in r²SCAN+rVV10 of a compound of Pb, Bi or Po can be far wider than the real one, as it is in PbTe and Bi₂Te₃.", "With spin–orbit coupling a gap in r²SCAN+rVV10 is usually too narrow, so it needn't be nearer the real one than the gap without."], "structure": {"cell": {"a": 8.193, "b": 13.46, "c": 6.733, "beta": 115}, "sites": [["Cs", "4e", 0, 0.1308, 0.25], ["Al", "4e", 0, 0.5021, 0.25], ["Po", "8f", 0.1944, 0.3823, 0.1042]], "relaxed_in": "r²SCAN+rVV10", "starting_structure": "a guess, made by putting other elements into another crystal's structure, with its cell estimated from like compounds, by learned potentials and a fit to DFT's volumes"}, "values": {"mean_charges_e": {"Cs": 0.77, "Al": 1.8, "Po": -1.29}, "mean_basin_volumes_Å3": {"Cs": 41.9, "Al": 10.1, "Po": 58.1}}, "ground_state": {"method": "r²SCAN+rVV10", "program": "our DFT code", "energy_above_hull_meV_per_atom": 0, "magnetic_order": "none"}, "run_times": {"this_property": ["Our DFT code, r²SCAN+rVV10 single point with Bader charges (8 atoms, 120 k-points): 61 s on 4 vCPUs (Intel Xeon)."]}}